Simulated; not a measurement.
{"formula": "CrMnFe2N", "space_group": "P4/mmm", "property": "orbital make-up of the electronic states", "method": {"name": "r²SCAN, with Löwdin's projections of the states", "program": "our DFT code", "known_error": "In our tests on 61 crystals, our DFT code and VASP agreed within 0.05 eV on a centre and 1 point on a share nine times in ten, but another choice of orbitals often changes a share by 10 to 60% of itself, and typically moves a centre by 0.1 eV, or by 0.3 for an early metal's d and 0.7 for a metal's p."}, "notes": ["Our DFT code projects the states on free atoms' orbitals, made orthogonal by Löwdin's method, and our own script averages over energy, so counts and shares are approximate.", "A shell's centre is the mean energy of the middle 80% of its filled states, over all its element's atoms, and its marks are the means around their 10% and 90% points. Its count includes its share of the bonds, so a formally empty shell has one too.", "What a shell has below the lowest energy that is counted, as in the 2s bands of N, O and F, is left out, so its count can be short.", "Energies are from the Fermi level, and states are counted down to −12 eV. A shell may have gaps between its marks, so its centre is a mean and needn't be a level. Weight in a distant band can pull a mark far out, and the centre too.", "Densities of states are of both spins, and are converged to about 5%, except beside narrow peaks and in dips. Those at the Fermi level are averaged over about 0.1 eV, so beside a steep edge they take in its tail.", "The rest of the states lies in shells that aren't named, such as most elements' outer s, or in no orbital, as between the atoms. Most metals' empty p shells aren't projected on, so their neighbours' counts and shares take in part of that weight.", "The remaining notes are on the crystal's structure and ground state.", "r²SCAN can give a metal moments that are too large, or that the real one lacks, and can choose the wrong order.", "r²SCAN puts the magnetic metals Cr, Fe and Co too low in energy beside many of their compounds, so this crystal's energy above the hull may be too high."], "values": {"filled_shells": {"Cr 3d": {"electrons_per_atom": 4.9, "centre_eV": -2.48, "lower_mark_eV": -5.5, "upper_mark_eV": -0.5}, "Mn 3d": {"electrons_per_atom": 5.7, "centre_eV": -2.64, "lower_mark_eV": -4.1, "upper_mark_eV": -1.1}, "Fe 3d": {"electrons_per_atom": 6.7, "centre_eV": -2.57, "lower_mark_eV": -5.2, "upper_mark_eV": -0.6}, "N 2p": {"electrons_per_atom": 4.3, "centre_eV": -6.45, "lower_mark_eV": -7.9, "upper_mark_eV": -2.9}}, "states_at_the_fermi_level_per_eV_per_atom": 0.95, "mean_states_per_eV_per_atom_in_ranges_from_the_fermi_level": {"−1.5 to 0 eV": 0.89, "−0.3 to 0 eV": 0.97, "0 to 0.3 eV": 0.71, "0 to 1.5 eV": 0.54}, "shares_at_the_fermi_level_percent": {"Fe 3d": 61, "Cr 3d": 19, "Mn 3d": 9, "N 2p": 2, "the rest": 9}, "states_at_the_fermi_level_per_eV_per_atom_of_its_element": {"Cr 3d": 0.91, "Mn 3d": 0.41, "Fe 3d": 1.46, "N 2p": 0.081}}, "structure": {"cell": {"a": 3.821, "c": 3.939}, "sites": [["Cr", "1a", 0, 0, 0], ["Mn", "1c", 0.5, 0.5, 0], ["Fe", "2e", 0, 0.5, 0.5], ["N", "1b", 0, 0, 0.5]], "relaxed_in": "r²SCAN", "starting_structure": "a calculated one from the Alexandria database"}, "ground_state": {"method": "r²SCAN", "program": "our DFT code", "energy_above_hull_meV_per_atom": 206, "magnetic_order": "ferrimagnetic"}, "notes_on_the_results": {"notes": ["Within 1.5 eV of the Fermi level the density of states, per eV and atom and averaged over about 0.1 eV, is highest (1.14) at the lower end of that range. Within 1.5 eV of the Fermi level it is lowest (0.29) at +0.65 eV."]}, "run_times": {"this_property": ["Our DFT code, r²SCAN single point with density of states (5 atoms, 9×9×9 k-mesh, 17×17×17 k-mesh for the density of states, spin-polarised): 23 s on 16 vCPUs (Intel Xeon)."]}}